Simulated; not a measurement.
{"formula": "La2O3", "space_group": "P-3m1", "property": "barrier to an ion's migration", "of": {"ion": "La", "charge": 3, "mechanism": "vacancy", "path": "the easiest"}, "method": {"name": "r²SCAN in a supercell, on paths from nudged elastic bands in the learned potential PET-MAD", "program": "The DFT code, with UPET 0.3.1 and ASE 3.30 for the paths"}, "notes": ["The barrier is the least energy, above the lowest form of one isolated vacancy, at which the hops that were found join into an endless path. The energy to make the vacancy, its binding to other defects, and zero-point motion are left out.", "The supercell has 45 atoms and repeats every 9.2 Å, with the crystal's lattice held. The vacancy is made by removing La³⁺, against a uniform background charge, so no polaron goes with it. A real vacancy may take a lower charge than that.", "The potential's own values come from structures that the learned potential PET-MAD relaxed and DFT didn't. The potential was trained on r²SCAN, and has no notion of charge.", "The limiting hop is that of DFT's path, and needn't be the one that sets the potential's own barrier.", "Within one search, any second potential only recalculates the energies, with no atom moved, and its figures aren't given here.", "Fixed settings of the search for hops, unless a run says otherwise: BFGS relaxes the defect's forms to 0.015 eV/Å or for 150 steps, whichever comes first. A band starts with 5 to 9 images between its ends, and has springs of 1 eV/Å² and the improved tangent. FIRE moves it to 0.3 eV/Å or for 25 steps, and then, with its top image climbing and looser limits for the others, to 0.04 eV/Å or for 80 steps. A band that passes a resting place is split there. A top image that hasn't settled is then moved on its own, by BFGS. A hop is given up if its ends relax to other places, if over 0.12 eV/Å is left on its top image, or if an atom jumps over 2.2 Å between images. In a larger cell BFGS relaxes each form and saddle to 0.01 eV/Å or for 110 steps, with a saddle kept from moving along its band. Any band still running 120 minutes into the search is stopped, and so is any relaxation at 180 minutes.", "Fixed settings of DFT's correction of a hop: it takes up to 10 quasi-Newton steps, which start from the potential's force constants and move no atom over 0.2 Å. They end once the next is predicted to change the energy by under 0.02 eV, or 0.06 after the last that is allowed, and that change is added. A saddle whose first forces reach 0.15 eV/Å (rms) is also tested by a step off it.", "The remaining notes are on the crystal's structure and ground state.", "The gap in r²SCAN is typically 20 to 30% too narrow, by our tests."], "caution": "Some of these results are doubtful; see the notes after them.", "values": {"barrier_eV": 2.13, "path_crosses_the_crystal": "in the ab plane", "hops_calculated_in_DFT": [{"between": "two La sites", "length_Å": 3.78, "saddle_above_the_lowest_form_eV": 2.13}, {"between": "two La sites", "length_Å": 3.94, "direction": "along a", "saddle_above_the_lowest_form_eV": 2.45}, {"between": "two La sites", "length_Å": 3.85, "saddle_above_the_lowest_form_eV": 2.5}], "neighbours_of_the_moving_ion": {"at_the_limiting_saddle": "4 O at 2.30 Å", "nearest_other_atom_there": "La at 3.49 Å", "nearest_O_there_had_they_not_moved": "1.97 to 2.45 Å", "nearest_O_when_it_is_on_its_lattice_site": "7 at 2.37 to 2.73 Å"}, "by_the_learned_potential_alone": {"barrier_without_size_correction_eV": null, "energies_along_the_limiting_hop_without_size_correction_eV": [0.0, 0.2, 0.61, 1.3, 1.88, 1.19, 0.54, 0.21, 0.01], "limiting_hop_bows_by_Å": 0.2}}, "structure": {"cell": {"a": 3.935, "c": 6.126}, "sites": [["La", "2d", "1/3", "2/3", 0.2461], ["O", "1a", 0, 0, 0], ["O", "2d", "1/3", "2/3", 0.6461]], "relaxed_in": "r²SCAN", "starting_structure": "a calculated one from the Materials Project"}, "ground_state": {"method": "r²SCAN", "program": "dft", "energy_above_hull_meV_per_atom": 0, "magnetic_order": "none"}, "notes_on_the_results": {"notes": ["The barrier isn't corrected for the strain between the defect and its periodic copies, which is often worth 0.1 eV. The potential's correction, from a cell of 315 atoms (18.4 Å), wasn't applied, since the potential is too far from r²SCAN here. By a sum over point charges, the charge's interaction with its copies makes the barrier too high by about 2.5 eV divided by the static permittivity, which wasn't calculated.", "On the potential's vacancy and saddle, r²SCAN found forces of 0.17 eV/Å (rms). Relaxing them in r²SCAN moved atoms by up to 0.11 Å. That took 3 steps for the vacancy and 1 step for the saddle.", "Joining hops into one network in all three directions takes 2.50 eV, by a calculation that rests partly on structures which only the potential relaxed.", "The potential's own barrier has no value, since the top of a hop that may decide the barrier changes from 1.72 to 1.00 eV between supercells of 45 and 315 atoms. Taken as they stand, its energies give 1.72 eV in this supercell.", "The search follows a limited number of forms and hops, and can miss a lower path. Of 5 candidate hops, 3 were followed to a saddle."]}, "run_times": {"this_property": ["The learned potential PET-MAD, relaxations and nudged elastic bands for a vacancy's hops (44 atoms, at least 3 paths, minima and saddles relaxed again with 314 atoms): 2.9 min on 16 vCPUs (AMD EPYC).", "The learned potential PET-MAD, finite-difference Hessian to precondition DFT's steps, 4 runs (44 atoms): 32 to 43 s each on 4 vCPUs (AMD EPYC), summing to 2.5 min.", "r²SCAN single point, 15 runs (44 atoms, 1 k-point, charged cell): 12 to 60 s each on 4 vCPUs, summing to 7.2 min.", "Together these used 85 vCPU-minutes."]}}